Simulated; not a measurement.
{"formula": "ZrSiAs2", "space_group": "Pm", "property": "orbital make-up of the electronic states", "method": {"name": "r²SCAN, with Löwdin's projections of the states", "program": "our DFT code", "known_error": "In our tests on 61 crystals, our DFT code and VASP agreed within 0.05 eV on a centre and 1 point on a share nine times in ten, but another choice of orbitals often changes a share by 10 to 60% of itself, and typically moves a centre by 0.1 eV, or by 0.3 for an early metal's d and 0.7 for a metal's p."}, "notes": ["Our DFT code projects the states on free atoms' orbitals, made orthogonal by Löwdin's method, and our own script averages over energy, so counts and shares are approximate.", "A shell's centre is the mean energy of the middle 80% of its filled states, over all its element's atoms, and its marks are the means around their 10% and 90% points. Its count includes its share of the bonds, so a formally empty shell has one too.", "Energies are from the Fermi level, and states are counted down to −17 eV. A shell may have gaps between its marks, so its centre is a mean and needn't be a level. Weight in a distant band can pull a mark far out, and the centre too.", "Densities of states are of both spins, and are converged to about 5%, except beside narrow peaks and in dips. Those at the Fermi level are averaged over about 0.1 eV, so beside a steep edge they take in its tail.", "The rest of the states lies in shells that aren't named, such as most elements' outer s, or in no orbital, as between the atoms. Most metals' empty p shells aren't projected on, so their neighbours' counts and shares take in part of that weight."], "caution": "The crystal's structure or ground state is in some doubt; see the notes after the results.", "structure": {"cell": {"a": 3.861, "b": 3.753, "c": 5.508, "beta": 110.63}, "sites": [["Zr", "1a", 0, 0, 0], ["Si", "1b", 0.0732, 0.5, 0.3948], ["As", "1a", 0.6844, 0, 0.4189], ["As", "1b", 0.4201, 0.5, 0.84]], "relaxed_in": "r²SCAN", "starting_structure": "a calculated one from the Alexandria database"}, "values": {"filled_shells": {"Zr 4d": {"electrons_per_atom": 3.1, "centre_eV": -3.14, "lower_mark_eV": -8.3, "upper_mark_eV": -1.3}, "Si 3p": {"electrons_per_atom": 2.5, "centre_eV": null, "lower_mark_eV": null, "upper_mark_eV": -1.6}, "As 4s": {"electrons_per_atom": 1.6, "centre_eV": -11.44, "lower_mark_eV": -13.4, "upper_mark_eV": -6.0}, "As 4p": {"electrons_per_atom": 3.6, "centre_eV": -3.67, "lower_mark_eV": -7.3, "upper_mark_eV": -1.6}}, "states_at_the_fermi_level_per_eV_per_atom": 0.014, "mean_states_per_eV_per_atom_in_ranges_from_the_fermi_level": {"−1.5 to 0 eV": 0.21, "−0.3 to 0 eV": 0.025, "0 to 0.3 eV": 0.03, "0 to 1.5 eV": 0.34}, "shares_at_the_fermi_level_percent": {"Zr 4d": 38, "As 4p": 33, "Si 3p": 16, "As 4s": 3, "the rest": 10}, "states_at_the_fermi_level_per_eV_per_atom_of_its_element": {"Zr 4d": 0.021, "Si 3p": 0.009, "As 4s": 0.001, "As 4p": 0.009}}, "ground_state": {"method": "r²SCAN", "program": "our DFT code", "energy_above_hull_meV_per_atom": 14, "magnetic_order": "none"}, "notes_on_the_results": {"notes": ["Part of Si 3p lies far down, among the s bands, which pull its lower mark down to −12.1 eV, and can pull its centre too, which comes out at −4.96 eV, so neither is given as a value.", "Within 1.5 eV of the Fermi level the density of states, per eV and atom and averaged over about 0.1 eV, is highest (0.82) at the upper end of that range. Within 1.5 eV of the Fermi level it is lowest (0.007) at +0.05 eV.", "The remaining notes are on the crystal's structure and ground state.", "The ground state's bands, in r²SCAN, touch or overlap only slightly, and that functional can close a real gap."]}, "run_times": {"this_property": ["Our DFT code, r²SCAN single point with density of states (4 atoms, 700 k-points, 4,212-point k-mesh for the density of states): 24 s on 16 vCPUs (AMD EPYC)."]}}